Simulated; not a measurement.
{"formula": "YAu7Al5", "space_group": "Imm2", "property": "Bader charges", "method": {"name": "r²SCAN, with Bader's analysis of the density", "program": "our DFT code", "known_error": "In our tests on over 100 crystals, our DFT code's and VASP's mean charges of an element differed by 0.01 e in the median, and by about 0.3 e at most, in perchlorates, where our DFT code's match a calculation with all the electrons."}, "notes": ["Sites are numbered by element in the order of the structure's list, and are given only where an element's atoms differ by 0.05 e or more.", "A Bader charge is not an oxidation state: in a salt it's usually smaller, and in an alloy it also counts how the atoms share the space.", "Our own script averages the atoms' charges, and gives any maximum of the density on a bond between two like atoms of a non-metal or metalloid to those atoms.", "Electrons between the atoms, as in an electride, count as an atom's unless the density has a maximum there.", "The values leave out spin–orbit coupling."], "values": {"mean_charges_e": {"Y": 1.84, "Au": -1.52, "Al": 1.75}, "charges_of_unlike_sites_e": {"Au1": -1.62, "Au2": -1.04, "Au3": -1.49, "Au4": -1.75, "Au5": -1.49, "Al1": 1.67, "Al2": 1.78}, "mean_basin_volumes_Å3": {"Y": 14.7, "Au": 25.2, "Al": 7.2}}, "structure": {"cell": {"a": 5.483, "b": 9.242, "c": 8.956}, "sites": [["Y", "2a", 0, 0, 0], ["Au", "2a", 0, 0, 0.3184], ["Au", "2a", 0, 0, 0.6715], ["Au", "2b", 0, 0.5, 0.2709], ["Au", "4d", 0, 0.3091, 0.5206], ["Au", "4d", 0, 0.3325, 0.9901], ["Al", "2b", 0, 0.5, 0.7447], ["Al", "8e", 0.2452, 0.2567, 0.2563]], "relaxed_in": "r²SCAN", "starting_structure": "a calculated one from the Alexandria database"}, "ground_state": {"method": "r²SCAN", "program": "our DFT code", "energy_above_hull_meV_per_atom": 40, "magnetic_order": "none"}, "run_times": {"this_property": ["Our DFT code, r²SCAN single point with Bader charges (13 atoms, 384 k-points): 23 s on 16 vCPUs (AMD EPYC)."]}}